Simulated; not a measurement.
{"formula": "Y2Ni2Pt5Ga", "space_group": "P4/mbm", "property": "relaxed structure and formation energy", "method": {"name": "r²SCAN", "program": "our DFT code", "known_error": "On magnetic metals in our tests, it missed measured formation enthalpies by 0.08 eV per atom and volumes by 2% on average. Its competing phases and elements may have used any of our builds. Put on one zero, their energies agreed within 0.13 meV per atom in nine of ten, but about one magnetic run in fifty ended in another state."}, "notes": ["A learned potential took the relaxation's first steps, and DFT finished it. No distortion of lower symmetry was looked for, except any that an order of spins or orbitals brings, so the crystal may be unstable against one.", "The values with spin–orbit coupling rest on a further run, with no atom moved and the spins started along c. All the others leave it out. In our tests on six compounds, our DFT code and VASP differed by 0.01 eV per atom on average in the coupling's effect on the formation energy.", "The hull is built from a list of measured and predicted phases of these elements, in the same method. Most of those were relaxed by a learned potential and then loosely by DFT, which in a few left the potential's cell as it was.", "In our tests the cohesive energies of 22 transition metals missed by 0.4 eV per atom on average, and a compound carries its elements' errors in proportion.", "The states at the Fermi level are averaged over about 0.1 eV.", "A label such as Pt1 counts that element's sites, in the structure's order.", "The formation energy is relative to hcp Y (ferromagnetic in r²SCAN, unlike the real metal; the moments lower that metal by about 40 meV per Y atom), ferromagnetic fcc Ni, fcc Pt and α-Ga.", "Our list of phases has no other structure of this formula, so none was compared."], "caution": "Some of these results are doubtful; see the notes after them.", "values": {"formation_energy_eV_per_atom": -0.871, "energy_above_hull_meV_per_atom": 30, "cohesive_energy_eV_per_atom": 5.75, "band_gap_eV": 0.0, "states_at_fermi_level_per_eV_per_atom": 0.6, "unenhanced_sommerfeld_coefficient_mJ_per_K2_per_mol_of_atoms": 1.41, "density_g_per_cm3": 13.64, "volume_Å3_per_atom": 16.31, "magnetic_order": "ferromagnetic", "kind_of_order_is_decided_in_this_method": true, "net_moment_μB_per_formula_unit": 0.62, "formation_energy_with_spin_orbit_eV_per_atom": -0.849, "band_gap_with_spin_orbit_eV": 0.0, "states_at_fermi_level_with_spin_orbit_per_eV_per_atom": 0.63, "dimensions_of_bonding": 3, "is_polar": false, "nearest_neighbours_Å": {"Ni–Pt": 2.52, "Y–Ni": 2.62, "Pt–Ga": 2.77}, "neighbours": {"Y": "3 Ni (1 at 2.62 and 2 at 2.78 Å), 10 Pt (2 at 2.98, 4 at 3.07 and 4 at 3.15 Å) and 2 Ga at 3.39 Å", "Ni": "6 Pt (2 at 2.52 and 4 at 2.54 Å) and 3 Y (1 at 2.62 and 2 at 2.78 Å)", "Pt1": "4 Ni at 2.52 Å, 4 Pt at 2.78 Å and 4 Y at 2.98 Å", "Pt2": "2 Ni at 2.54 Å, 2 Ga at 2.77 Å, 4 Pt (1 at 2.78, 2 at 2.81 and 1 at 2.93 Å) and 4 Y (2 at 3.07 and 2 at 3.15 Å)", "Ga": "8 Pt at 2.77 Å and 4 Y at 3.39 Å"}, "shortest_distances_of_other_pairs_Å": {"Ni–Ni": 3.22, "Ni–Ga": 3.64, "Y–Y": 3.87, "Ga–Ga": 3.87}, "lowest_mixture_of_other_formulas": [{"formula": "Y2Pt6Ga", "space_group": "C2/m", "share_of_atoms": 0.386, "formation_energy_eV_per_atom": -1.065, "structure_is_from": "Alexandria"}, {"formula": "Y6Pt13Ga4", "space_group": "Im-3m", "share_of_atoms": 0.329, "formation_energy_eV_per_atom": -1.173}, {"formula": "Ni", "share_of_atoms": 0.2}, {"formula": "YPt2", "space_group": "Cmcm", "share_of_atoms": 0.086, "formation_energy_eV_per_atom": -1.216, "structure_is_from": "our own calculations"}], "energy_above_that_mixture_meV_per_atom": 30}, "structure": {"cell": {"a": 9.182, "c": 3.869}, "sites": [["Y", "4g", 0.1741, 0.6741, 0], ["Ni", "4g", 0.3759, 0.8759, 0], ["Pt", "2c", 0, 0.5, 0.5], ["Pt", "8j", 0.0686, 0.2054, 0.5], ["Ga", "2a", 0, 0, 0]], "relaxed_in": "r²SCAN", "before_relaxation": {"source": "a calculated one from the Alexandria database", "space_group": "P4/mbm", "cell": {"a": 9.246, "c": 3.924}, "sites": [["Y", "4g", 0.1739, 0.6739, 0], ["Ni", "4g", 0.3762, 0.8762, 0], ["Pt", "2c", 0, 0.5, 0.5], ["Pt", "8j", 0.0692, 0.2053, 0.5], ["Ga", "2a", 0, 0, 0]]}}, "notes_on_the_results": {"notes": ["The YPt₂ in the mixture lies 45 meV per atom below a measured form, which is in space group Fd-3m (COD 2310882).", "DFT often gives a metal weak moments that the real one lacks, so this one's may not be real."]}, "run_times": {"relaxation_and_ground_state": ["The learned potential PET-OMat, first guess at the structure, which DFT may not use (20 atoms): 9 s on 4 vCPUs (AMD EPYC).", "Our DFT code, r²SCAN single point, 2 runs (20 atoms): 34 s (108 k-points, light settings) and 43 s (32 k-points, spin-polarised) on 4 vCPUs (Intel Xeon).", "Our DFT code, r²SCAN single point, 8 runs: from 20 s (20 atoms, 256 k-points) to 2.4 min (40 atoms, 54 k-points, spin-polarised, light settings) on 16 vCPUs (Intel Xeon), summing to 7.7 min.", "Our DFT code, r²SCAN relaxation (20 atoms, 108 k-points, spin-polarised, 4 steps): 37 s on 16 vCPUs (Intel Xeon).", "Our DFT code, r²SCAN single point with band energies (20 atoms, 256 k-points, bands at 96 k-points, spin-polarised): 74 s on 16 vCPUs (Intel Xeon).", "Our DFT code, r²SCAN single point with density of states (20 atoms, 64 k-points, 512-point k-mesh for the density of states, spin-polarised): 34 s on 16 vCPUs (Intel Xeon).", "Our DFT code, r²SCAN+SOC single point with density of states (20 atoms, 64 k-points, 512-point k-mesh for the density of states): 2.5 min on 16 vCPUs (Intel Xeon).", "Together these used 3.4 vCPU-hours."]}}